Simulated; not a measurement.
{"material": "amorphous Ga₀.₇Ta₀.₃O₁.₈ on InP", "family": "amorphous insulators on silicon, germanium and other cubic channels", "design": {"channel": "InP", "host": "Ga", "guest": "Ta", "share": 0.3, "nitrogen": 0}, "what": "one periodic stack of amorphous Ga₀.₇Ta₀.₃O₁.₈ and InP(001), with two interfaces", "formula": "Ga39In48Ta17O113P40", "method": "A stack is periodic, with two abrupt interfaces on InP(001), and has no native oxide, interlayer, hydrogen or fixed charge. Both of the channel's faces end in In. The insulator has just enough extra anions to take the electrons of the faces' cut bonds. The insulator was melted and quenched between the faces by the learned potential PET-MAD, with every mass set to 25 u, under restraints that keep the channel whole, its back bonds free of anions, the anions apart and the film unpolarised. Then r²SCAN relaxed it for up to about eight steps at one k-point, with the channel's inner planes held, and lined up the two sides by the potentials at their atoms. The insulator's edges are medians over 6 cells of the glass alone, which PET-MAD quenched and r²SCAN relaxed. They are from PBE0 with 1/ε∞ of exact exchange, in one snapshot of PET-MAD's zero-point and 300 K vibrations. The channel's edges are HSE06's at r²SCAN's lattice, with the valence edge raised as spin–orbit coupling raises r²SCAN's. The code is our DFT code, but for the channel's lattice and spin–orbit shift and the glass's ε∞, which are VASP's.", "check_against_measurements": {"summary": "This method failed its check, against internal photoemission from one group on 12 channels and photoemission from seven groups on silicon. Between channels, a change in the insulator's conduction edge over the channel's valence edge was 0.68 eV off (root mean square), where 0.5 was allowed and predicting no change gives 0.70. A change of insulator was 0.69 eV off for electrons, against 0.64, and 0.87 for holes, against 0.92. Without silica, both were about twice as far off as predicting no change. Against internal photoemission, the conduction edges of insulators other than silica lay 0.5 eV too low on silicon, on average, and 0.5 eV too high on germanium. Barriers for holes were 0.7 eV too high on average, and Al₂O₃'s and HfO₂'s on silicon 0.9 to 2.3 eV too high. Nine of the alloy channels weren't compared, SiGe among them. The channel's gap, which the barrier for electrons subtracts, is unchecked, as are the density, the permittivity and the bonds.", "properties": {}}, "caveats": ["The potential feels no long-range field, and it sets where the ions near the interface end up, and so the interface's dipole. Melting eight pairs again in r²SCAN moved their mean barriers by up to 0.7 eV, and the standard errors leave that out.", "A stack has a gap if r²SCAN gives it over 0.3 eV at its one k-point. The others are averaged in, and the mean is unsound if they are the majority.", "By our own rule, a cell is partly crystallised if its cations' strongest Bragg peak is over half a perfect crystal's. Glassy ones have 0.15 to 0.4 of it, and some lie between.", "The hybrid's gaps of these glasses can miss those of real films by about 2 eV either way. Silica's is 9.9 eV against a measured 8.9 (Afanas'ev and Stesmans, 2000)."], "this_stack": {"electron_barrier_ev": 1.601, "hole_barrier_ev": 2.722, "r2scan_gap_at_one_k_point_ev": 1.478}, "mean_of_all_stacks": {"electron_barrier_ev": 1.548, "hole_barrier_ev": 2.777, "percent_with_a_gap": 100.0}, "partly_crystallised": false, "strongest_bragg_peak_of_the_cations": 0.167, "mean_atom_of_the_channel_faces": {"bonds_to_insulator_anions": 2.438, "bonds_to_insulator_cations": 0.312, "bonds_along_the_face": 0.0, "share_with_under_four_bonds": 0.062}, "largest_force_left_ev_angstrom": 0.102, "quench_ps": 15.0, "structure_from_learned_potential": {"lattice_angstrom": [[11.81, 0.0, 0.0], [0.0, 11.81, 0.0], [0.0, 0.0, 32.285]], "sites_fractional": [["In", 0.9895, 0.9943, 0.4603], ["In", 0.2827, 0.2641, 0.4533], ["In", 0.9965, 0.5167, 0.4688], ["In", 0.2368, 0.758, 0.4683], ["In", 0.5167, 0.0009, 0.4486], ["In", 0.753, 0.2608, 0.4543], ["In", 0.5057, 0.4872, 0.4548], ["In", 0.7722, 0.7683, 0.4472], ["P", 0.1313, 0.3891, 0.4171], ["P", 0.3771, 0.1203, 0.4079], ["P", 0.1271, 0.8793, 0.4147], ["P", 0.3741, 0.6323, 0.4195], ["P", 0.6298, 0.3782, 0.4056], ["P", 0.8834, 0.1327, 0.4142], ["P", 0.6361, 0.878, 0.4037], ["P", 0.8899, 0.6256, 0.411], ["In", 0.0119, 0.2615, 0.3685], ["In", 0.2472, 0.9984, 0.3654], ["In", 0.0069, 0.7555, 0.3659], ["In", 0.2528, 0.5059, 0.3683], ["In", 0.5007, 0.2506, 0.3643], ["In", 0.7605, 0.0113, 0.3641], ["In", 0.4978, 0.7473, 0.3668], ["In", 0.7583, 0.5067, 0.3654], ["P", 0.125, 0.125, 0.3201], ["P", 0.375, 0.375, 0.3201], ["P", 0.125, 0.625, 0.3201], ["P", 0.375, 0.875, 0.3201], ["P", 0.625, 0.125, 0.3201], ["P", 0.875, 0.375, 0.3201], ["P", 0.625, 0.625, 0.3201], ["P", 0.875, 0.875, 0.3201], ["In", 0.0, 0.0, 0.2743], ["In", 0.25, 0.25, 0.2743], ["In", 0.0, 0.5, 0.2743], ["In", 0.25, 0.75, 0.2743], ["In", 0.5, 0.0, 0.2743], ["In", 0.75, 0.25, 0.2743], ["In", 0.5, 0.5, 0.2743], ["In", 0.75, 0.75, 0.2743], ["P", 0.125, 0.375, 0.2286], ["P", 0.375, 0.125, 0.2286], ["P", 0.125, 0.875, 0.2286], ["P", 0.375, 0.625, 0.2286], ["P", 0.625, 0.375, 0.2286], ["P", 0.875, 0.125, 0.2286], ["P", 0.625, 0.875, 0.2286], ["P", 0.875, 0.625, 0.2286], ["In", 0.0, 0.25, 0.1829], ["In", 0.25, 0.0, 0.1829], ["In", 0.0, 0.75, 0.1829], ["In", 0.25, 0.5, 0.1829], ["In", 0.5, 0.25, 0.1829], ["In", 0.75, 0.0, 0.1829], ["In", 0.5, 0.75, 0.1829], ["In", 0.75, 0.5, 0.1829], ["P", 0.125, 0.125, 0.1372], ["P", 0.375, 0.375, 0.1372], ["P", 0.125, 0.625, 0.1372], ["P", 0.375, 0.875, 0.1372], ["P", 0.625, 0.125, 0.1372], ["P", 0.875, 0.375, 0.1372], ["P", 0.625, 0.625, 0.1372], ["P", 0.875, 0.875, 0.1372], ["In", 0.0005, 0.0012, 0.0905], ["In", 0.2488, 0.2499, 0.0915], ["In", 0.0, 0.4998, 0.0929], ["In", 0.2495, 0.7569, 0.088], ["In", 0.5049, 0.9928, 0.0913], ["In", 0.7554, 0.2452, 0.09], ["In", 0.4983, 0.5034, 0.0918], ["In", 0.7461, 0.7526, 0.092], ["P", 0.1074, 0.3631, 0.0467], ["P", 0.3718, 0.1186, 0.045], ["P", 0.124, 0.8916, 0.0383], ["P", 0.375, 0.6254, 0.0445], ["P", 0.6244, 0.3742, 0.0496], ["P", 0.8795, 0.1187, 0.0403], ["P", 0.6118, 0.8594, 0.0455], ["P", 0.8777, 0.6273, 0.0505], ["In", 0.979, 0.265, 0.9906], ["In", 0.2096, 0.0673, 0.9957], ["In", 0.9939, 0.7483, 0.0], ["In", 0.2454, 0.4833, 0.0088], ["In", 0.4952, 0.2495, 0.0045], ["In", 0.7559, 0.9687, 0.0043], ["In", 0.4861, 0.7239, 0.985], ["In", 0.7431, 0.5071, 0.0056], ["O", 0.9635, 0.9853, 0.9099], ["O", 0.2003, 0.2157, 0.5048], ["O", 0.6652, 0.8304, 0.8246], ["O", 0.9124, 0.6744, 0.5336], ["O", 0.8835, 0.7357, 0.8958], ["Ta", 0.74, 0.3647, 0.7531], ["Ga", 0.3656, 0.6558, 0.8055], ["O", 0.6917, 0.9561, 0.8997], ["O", 0.45, 0.9279, 0.7158], ["Ga", 0.7577, 0.7207, 0.6719], ["Ga", 0.0763, 0.6633, 0.5525], ["Ga", 0.7446, 0.4432, 0.5185], ["O", 0.8202, 0.1756, 0.9078], ["O", 0.5153, 0.8831, 0.9572], ["O", 0.0309, 0.5021, 0.7949], ["O", 0.1999, 0.9229, 0.736], ["O", 0.4173, 0.6714, 0.6317], ["Ga", 0.4163, 0.4162, 0.9373], ["Ta", 0.2076, 0.6541, 0.9357], ["O", 0.7067, 0.8615, 0.659], ["Ga", 0.1229, 0.2812, 0.9082], ["Ga", 0.9062, 0.8858, 0.7236], ["O", 0.3286, 0.8516, 0.592], ["Ga", 0.6156, 0.9743, 0.8367], ["O", 0.2765, 0.078, 0.6775], ["O", 0.8726, 0.3064, 0.7295], ["O", 0.0316, 0.4294, 0.5227], ["O", 0.8056, 0.3312, 0.9777], ["Ga", 0.3828, 0.3459, 0.5808], ["O", 0.0901, 0.7966, 0.9388], ["O", 0.9874, 0.9127, 0.7735], ["Ga", 0.5818, 0.6211, 0.7305], ["O", 0.2767, 0.5332, 0.8217], ["Ga", 0.933, 0.6314, 0.7543], ["O", 0.6772, 0.2757, 0.7073], ["Ta", 0.5837, 0.6786, 0.537], ["Ta", 0.4131, 0.8863, 0.5409], ["O", 0.6241, 0.2636, 0.7853], ["O", 0.8498, 0.5716, 0.9551], ["O", 0.3036, 0.2568, 0.615], ["O", 0.4433, 0.0284, 0.6332], ["Ga", 0.518, 0.1182, 0.5945], ["O", 0.2964, 0.7873, 0.7862], ["O", 0.6178, 0.4371, 0.6411], ["Ta", 0.9594, 0.2812, 0.679], ["O", 0.48, 0.4563, 0.8453], ["O", 0.6178, 0.7707, 0.7426], ["O", 0.7986, 0.8237, 0.5757], ["O", 0.7843, 0.962, 0.75], ["O", 0.0069, 0.3611, 0.9347], ["O", 0.8198, 0.4738, 0.5669], ["O", 0.4489, 0.4893, 0.5889], ["O", 0.4489, 0.0332, 0.5493], ["O", 0.8736, 0.8725, 0.4813], ["Ta", 0.1305, 0.0412, 0.7002], ["O", 0.4005, 0.2182, 0.8263], ["O", 0.5058, 0.5399, 0.9229], ["O", 0.6565, 0.6305, 0.5862], ["Ta", 0.112, 0.1525, 0.8098], ["O", 0.2735, 0.5082, 0.9413], ["O", 0.439, 0.1214, 0.9343], ["O", 0.252, 0.8867, 0.5166], ["Ga", 0.5438, 0.5726, 0.6294], ["Ta", 0.5578, 0.01, 0.9304], ["O", 0.8149, 0.513, 0.7624], ["O", 0.879, 0.6819, 0.8078], ["O", 0.6062, 0.5274, 0.5095], ["Ga", 0.1526, 0.3368, 0.5326], ["O", 0.8389, 0.8265, 0.9725], ["O", 0.4527, 0.8697, 0.4842], ["O", 0.6561, 0.0963, 0.9666], ["O", 0.4438, 0.6079, 0.7577], ["O", 0.1235, 0.6226, 0.9852], ["O", 0.4206, 0.6761, 0.5299], ["Ga", 0.3691, 0.4803, 0.7363], ["O", 0.1048, 0.1291, 0.745], ["Ta", 0.7752, 0.7408, 0.8476], ["Ga", 0.3321, 0.8371, 0.73], ["O", 0.1814, 0.3034, 0.7972], ["O", 0.1423, 0.6361, 0.8824], ["Ta", 0.6204, 0.9287, 0.7353], ["Ga", 0.9944, 0.5691, 0.6511], ["O", 0.9435, 0.5036, 0.8666], ["O", 0.9571, 0.1262, 0.8094], ["O", 0.3885, 0.3745, 0.7769], ["O", 0.6011, 0.1359, 0.4735], ["O", 0.3705, 0.366, 0.9885], ["O", 0.4356, 0.3378, 0.4791], ["Ga", 0.7052, 0.2327, 0.834], ["Ta", 0.2712, 0.7319, 0.6352], ["O", 0.672, 0.74, 0.4979], ["O", 0.5688, 0.0012, 0.7819], ["O", 0.6225, 0.6398, 0.6757], ["O", 0.5593, 0.8309, 0.5669], ["Ga", 0.458, 0.186, 0.8803], ["O", 0.4225, 0.4387, 0.6864], ["O", 0.0088, 0.9979, 0.5233], ["O", 0.5016, 0.0239, 0.8701], ["Ga", 0.6838, 0.8958, 0.6034], ["O", 0.8347, 0.4271, 0.4722], ["Ta", 0.0035, 0.8417, 0.8932], ["Ga", 0.4715, 0.2392, 0.7744], ["Ga", 0.7604, 0.7052, 0.9465], ["O", 0.6647, 0.0527, 0.6037], ["O", 0.0737, 0.1672, 0.6587], ["O", 0.8395, 0.1844, 0.6585], ["Ga", 0.8273, 0.6381, 0.5809], ["O", 0.5651, 0.3216, 0.9509], ["Ga", 0.1142, 0.409, 0.7591], ["Ta", 0.1361, 0.8586, 0.7899], ["O", 0.9502, 0.405, 0.6419], ["O", 0.8685, 0.8977, 0.8461], ["O", 0.0847, 0.7225, 0.7583], ["O", 0.4923, 0.2466, 0.5611], ["O", 0.4529, 0.2088, 0.7194], ["O", 0.1396, 0.6454, 0.6561], ["Ga", 0.8481, 0.5001, 0.8209], ["O", 0.1306, 0.1886, 0.9591], ["O", 0.8551, 0.7409, 0.7182], ["O", 0.688, 0.2999, 0.5134], ["Ga", 0.163, 0.1983, 0.6116], ["O", 0.1265, 0.6417, 0.4971], ["Ga", 0.968, 0.4187, 0.5783], ["Ga", 0.2951, 0.9853, 0.6258], ["O", 0.6148, 0.4625, 0.7319], ["Ga", 0.0985, 0.5188, 0.8483], ["Ga", 0.1358, 0.9471, 0.5501], ["O", 0.7061, 0.5788, 0.8366], ["Ga", 0.1544, 0.6389, 0.7148], ["O", 0.0227, 0.5604, 0.593], ["O", 0.6731, 0.6993, 0.8971], ["O", 0.006, 0.5645, 0.7091], ["O", 0.2818, 0.4256, 0.5446], ["O", 0.072, 0.2932, 0.5806], ["O", 0.0785, 0.3368, 0.712], ["Ta", 0.7138, 0.2776, 0.9321], ["Ta", 0.5608, 0.5776, 0.8703], ["O", 0.0984, 0.8315, 0.8462], ["Ta", 0.328, 0.3804, 0.8362], ["O", 0.7517, 0.405, 0.9011], ["O", 0.8572, 0.6451, 0.6374], ["O", 0.2968, 0.7118, 0.7003], ["O", 0.2197, 0.5118, 0.7381], ["O", 0.1813, 0.3957, 0.8708], ["Ta", 0.5534, 0.3453, 0.6797], ["Ga", 0.8678, 0.9995, 0.8], ["O", 0.1823, 0.0106, 0.8092], ["Ga", 0.443, 0.0766, 0.6888], ["O", 0.3713, 0.3207, 0.8932], ["O", 0.6479, 0.6506, 0.9823], ["O", 0.7984, 0.3457, 0.8129], ["O", 0.0546, 0.8179, 0.5656], ["O", 0.3375, 0.7348, 0.9453], ["Ga", 0.8938, 0.4624, 0.9181], ["Ga", 0.8245, 0.0311, 0.8877], ["O", 0.5594, 0.2171, 0.642], ["O", 0.189, 0.0499, 0.5899], ["O", 0.1261, 0.1769, 0.867], ["O", 0.2154, 0.8755, 0.6549], ["Ga", 0.3364, 0.5683, 0.561], ["O", 0.6137, 0.2281, 0.8796], ["O", 0.7468, 0.0769, 0.832], ["Ga", 0.5408, 0.246, 0.5072], ["O", 0.9965, 0.9582, 0.6879], ["Ga", 0.9131, 0.8431, 0.5367], ["Ga", 0.697, 0.1318, 0.6558], ["O", 0.6158, 0.0485, 0.6946], ["O", 0.2245, 0.6568, 0.5815], ["O", 0.466, 0.6849, 0.8474]]}, "structure_after_r2scan": {"lattice_angstrom": [[11.81, 0.0, 0.0], [0.0, 11.81, 0.0], [0.0, 0.0, 32.285]], "sites_fractional": [["In", 0.981, 0.9837, 0.4623], ["In", 0.2751, 0.2552, 0.4541], ["In", 0.9891, 0.5034, 0.4684], ["In", 0.2267, 0.7428, 0.4673], ["In", 0.5096, 0.9916, 0.4492], ["In", 0.7457, 0.2509, 0.4549], ["In", 0.4977, 0.475, 0.454], ["In", 0.7629, 0.7578, 0.4475], ["P", 0.1283, 0.3837, 0.4175], ["P", 0.3721, 0.1137, 0.4086], ["P", 0.1215, 0.8733, 0.4159], ["P", 0.3703, 0.6255, 0.4197], ["P", 0.6257, 0.37, 0.4057], ["P", 0.8812, 0.126, 0.4155], ["P", 0.6316, 0.8729, 0.4041], ["P", 0.8849, 0.6183, 0.4114], ["In", 0.008, 0.2569, 0.3686], ["In", 0.2421, 0.993, 0.3655], ["In", 0.0017, 0.7508, 0.3663], ["In", 0.2496, 0.5018, 0.368], ["In", 0.495, 0.2444, 0.3643], ["In", 0.7573, 0.0075, 0.3646], ["In", 0.4938, 0.7434, 0.3665], ["In", 0.7534, 0.5017, 0.3653], ["P", 0.125, 0.125, 0.3201], ["P", 0.375, 0.375, 0.3201], ["P", 0.125, 0.625, 0.3201], ["P", 0.375, 0.875, 0.3201], ["P", 0.625, 0.125, 0.3201], ["P", 0.875, 0.375, 0.3201], ["P", 0.625, 0.625, 0.3201], ["P", 0.875, 0.875, 0.3201], ["In", 0.0, 0.0, 0.2743], ["In", 0.25, 0.25, 0.2743], ["In", 0.0, 0.5, 0.2743], ["In", 0.25, 0.75, 0.2743], ["In", 0.5, 0.0, 0.2743], ["In", 0.75, 0.25, 0.2743], ["In", 0.5, 0.5, 0.2743], ["In", 0.75, 0.75, 0.2743], ["P", 0.125, 0.375, 0.2286], ["P", 0.375, 0.125, 0.2286], ["P", 0.125, 0.875, 0.2286], ["P", 0.375, 0.625, 0.2286], ["P", 0.625, 0.375, 0.2286], ["P", 0.875, 0.125, 0.2286], ["P", 0.625, 0.875, 0.2286], ["P", 0.875, 0.625, 0.2286], ["In", 0.0, 0.25, 0.1829], ["In", 0.25, 0.0, 0.1829], ["In", 0.0, 0.75, 0.1829], ["In", 0.25, 0.5, 0.1829], ["In", 0.5, 0.25, 0.1829], ["In", 0.75, 0.0, 0.1829], ["In", 0.5, 0.75, 0.1829], ["In", 0.75, 0.5, 0.1829], ["P", 0.125, 0.125, 0.1372], ["P", 0.375, 0.375, 0.1372], ["P", 0.125, 0.625, 0.1372], ["P", 0.375, 0.875, 0.1372], ["P", 0.625, 0.125, 0.1372], ["P", 0.875, 0.375, 0.1372], ["P", 0.625, 0.625, 0.1372], ["P", 0.875, 0.875, 0.1372], ["In", 0.0067, 0.9959, 0.0885], ["In", 0.2439, 0.2509, 0.091], ["In", 0.998, 0.5013, 0.0931], ["In", 0.2476, 0.7608, 0.0858], ["In", 0.5092, 0.9896, 0.0913], ["In", 0.7605, 0.2386, 0.0909], ["In", 0.4934, 0.5096, 0.0924], ["In", 0.7433, 0.7571, 0.0922], ["P", 0.0965, 0.3584, 0.0465], ["P", 0.3745, 0.1205, 0.0473], ["P", 0.1368, 0.898, 0.0352], ["P", 0.3725, 0.6247, 0.0418], ["P", 0.6335, 0.3822, 0.0537], ["P", 0.8734, 0.1075, 0.0397], ["P", 0.603, 0.8506, 0.0446], ["P", 0.8799, 0.6351, 0.0511], ["In", 0.9738, 0.2487, 0.991], ["In", 0.2598, 0.0858, 0.9821], ["In", 0.9979, 0.757, 0.0012], ["In", 0.2315, 0.4854, 0.0106], ["In", 0.4908, 0.272, 0.0152], ["In", 0.7483, 0.9556, 0.0034], ["In", 0.4723, 0.6851, 0.9725], ["In", 0.7406, 0.5173, 0.0098], ["O", 0.933, 0.9795, 0.9089], ["O", 0.1835, 0.1968, 0.5028], ["O", 0.6405, 0.807, 0.8248], ["O", 0.9021, 0.6601, 0.5336], ["O", 0.8639, 0.7179, 0.8959], ["Ta", 0.7195, 0.3425, 0.7546], ["Ga", 0.3518, 0.6378, 0.8072], ["O", 0.669, 0.9391, 0.897], ["O", 0.4305, 0.9129, 0.7152], ["Ga", 0.7412, 0.7022, 0.6715], ["Ga", 0.0645, 0.6451, 0.5527], ["Ga", 0.7354, 0.4332, 0.5181], ["O", 0.7865, 0.1761, 0.8926], ["O", 0.5074, 0.8581, 0.9562], ["O", 0.0091, 0.4797, 0.7958], ["O", 0.1797, 0.9085, 0.7374], ["O", 0.4076, 0.6471, 0.6334], ["Ga", 0.3922, 0.3985, 0.9383], ["Ta", 0.1875, 0.6407, 0.9328], ["O", 0.6892, 0.8408, 0.6573], ["Ga", 0.1096, 0.269, 0.9088], ["Ga", 0.8907, 0.8673, 0.7241], ["O", 0.3077, 0.8305, 0.5924], ["Ga", 0.5926, 0.9527, 0.8368], ["O", 0.2567, 0.0589, 0.6791], ["O", 0.8536, 0.2884, 0.7301], ["O", 0.0192, 0.4141, 0.523], ["O", 0.7877, 0.2904, 0.9744], ["Ga", 0.3686, 0.327, 0.5801], ["O", 0.0724, 0.786, 0.936], ["O", 0.968, 0.8933, 0.7736], ["Ga", 0.5634, 0.6007, 0.7301], ["O", 0.2683, 0.5117, 0.8231], ["Ga", 0.9119, 0.6141, 0.7534], ["O", 0.6561, 0.2521, 0.7094], ["Ta", 0.57, 0.6647, 0.5361], ["Ta", 0.397, 0.8714, 0.541], ["O", 0.6063, 0.2432, 0.789], ["O", 0.8356, 0.5502, 0.9551], ["O", 0.2877, 0.2379, 0.6141], ["O", 0.4272, 0.0119, 0.6342], ["Ga", 0.5027, 0.102, 0.5955], ["O", 0.2663, 0.761, 0.7939], ["O", 0.5976, 0.4125, 0.6416], ["Ta", 0.9396, 0.2673, 0.6794], ["O", 0.4629, 0.4265, 0.8515], ["O", 0.5979, 0.7509, 0.7414], ["O", 0.785, 0.8074, 0.575], ["O", 0.7635, 0.9401, 0.7495], ["O", 0.9837, 0.339, 0.9338], ["O", 0.8076, 0.4621, 0.5671], ["O", 0.4349, 0.4713, 0.5871], ["O", 0.427, 0.0178, 0.5518], ["O", 0.8652, 0.8601, 0.4819], ["Ta", 0.1087, 0.0319, 0.7023], ["O", 0.374, 0.1958, 0.8273], ["O", 0.4864, 0.5272, 0.9282], ["O", 0.6422, 0.615, 0.5859], ["Ta", 0.0929, 0.1312, 0.8129], ["O", 0.2523, 0.4941, 0.9408], ["O", 0.3978, 0.0842, 0.9355], ["O", 0.2378, 0.8695, 0.5171], ["Ga", 0.5355, 0.55, 0.6276], ["Ta", 0.5372, 0.9877, 0.9297], ["O", 0.7933, 0.4934, 0.7612], ["O", 0.8573, 0.6576, 0.8079], ["O", 0.5962, 0.5149, 0.5095], ["Ga", 0.1354, 0.3156, 0.5317], ["O", 0.8348, 0.8165, 0.9709], ["O", 0.4418, 0.8606, 0.4855], ["O", 0.6425, 0.0794, 0.9612], ["O", 0.4302, 0.5853, 0.7601], ["O", 0.1141, 0.6198, 0.9854], ["O", 0.407, 0.6592, 0.5282], ["Ga", 0.3499, 0.4612, 0.7391], ["O", 0.0784, 0.1156, 0.7472], ["Ta", 0.7531, 0.7206, 0.8476], ["Ga", 0.301, 0.8314, 0.7149], ["O", 0.1616, 0.2831, 0.7984], ["O", 0.119, 0.6172, 0.8806], ["Ta", 0.5988, 0.9089, 0.7361], ["Ga", 0.9797, 0.5537, 0.6508], ["O", 0.9163, 0.4807, 0.8675], ["O", 0.9388, 0.1009, 0.8139], ["O", 0.3724, 0.3541, 0.7793], ["O", 0.594, 0.1233, 0.4759], ["O", 0.3543, 0.3618, 0.992], ["O", 0.4281, 0.3274, 0.4806], ["Ga", 0.6917, 0.2124, 0.8395], ["Ta", 0.263, 0.703, 0.6341], ["O", 0.6587, 0.7284, 0.4978], ["O", 0.5443, 0.9804, 0.7824], ["O", 0.6105, 0.6152, 0.6756], ["O", 0.5423, 0.815, 0.5675], ["Ga", 0.4261, 0.1602, 0.8809], ["O", 0.4012, 0.417, 0.689], ["O", 0.9973, 0.9786, 0.5261], ["O", 0.4759, 0.0, 0.8708], ["Ga", 0.6689, 0.8793, 0.6026], ["O", 0.8262, 0.4179, 0.4723], ["Ta", 0.9762, 0.8341, 0.8933], ["Ga", 0.4549, 0.2179, 0.7771], ["Ga", 0.7572, 0.6916, 0.9451], ["O", 0.6485, 0.0361, 0.6045], ["O", 0.0559, 0.153, 0.6597], ["O", 0.8216, 0.1687, 0.6588], ["Ga", 0.8139, 0.6261, 0.5805], ["O", 0.5372, 0.2991, 0.953], ["Ga", 0.0948, 0.3871, 0.7606], ["Ta", 0.1234, 0.8364, 0.791], ["O", 0.9328, 0.3898, 0.6419], ["O", 0.8444, 0.8746, 0.8459], ["O", 0.0634, 0.7044, 0.7579], ["O", 0.4817, 0.2303, 0.5618], ["O", 0.4342, 0.1908, 0.7216], ["O", 0.1252, 0.6298, 0.6565], ["Ga", 0.8282, 0.4824, 0.8197], ["O", 0.1343, 0.1895, 0.9587], ["O", 0.8367, 0.7234, 0.7177], ["O", 0.6802, 0.2896, 0.5144], ["Ga", 0.1461, 0.1804, 0.6123], ["O", 0.1195, 0.6263, 0.498], ["Ga", 0.9543, 0.4031, 0.5781], ["Ga", 0.2818, 0.9665, 0.6269], ["O", 0.5939, 0.4394, 0.7321], ["Ga", 0.0685, 0.4986, 0.8497], ["Ga", 0.1241, 0.9261, 0.5521], ["O", 0.6854, 0.5562, 0.8369], ["Ga", 0.1374, 0.6183, 0.716], ["O", 0.0119, 0.5429, 0.5933], ["O", 0.6573, 0.6771, 0.8978], ["O", 0.9884, 0.5474, 0.7087], ["O", 0.2669, 0.4031, 0.5433], ["O", 0.0562, 0.2742, 0.5804], ["O", 0.059, 0.3215, 0.7123], ["Ta", 0.6835, 0.2558, 0.9329], ["Ta", 0.5478, 0.5479, 0.8728], ["O", 0.0703, 0.8216, 0.8468], ["Ta", 0.3062, 0.3601, 0.8376], ["O", 0.7129, 0.3932, 0.9043], ["O", 0.8435, 0.6302, 0.6369], ["O", 0.284, 0.6826, 0.7025], ["O", 0.2, 0.4911, 0.7406], ["O", 0.1586, 0.3807, 0.8707], ["Ta", 0.5327, 0.3269, 0.6824], ["Ga", 0.8488, 0.9765, 0.7996], ["O", 0.1658, 0.9928, 0.8098], ["Ga", 0.4289, 0.0622, 0.6894], ["O", 0.3415, 0.2962, 0.8962], ["O", 0.6437, 0.6491, 0.983], ["O", 0.778, 0.3282, 0.814], ["O", 0.0441, 0.7978, 0.5682], ["O", 0.3206, 0.7186, 0.9376], ["Ga", 0.8642, 0.4352, 0.9184], ["Ga", 0.7985, 0.0216, 0.884], ["O", 0.5389, 0.1962, 0.6447], ["O", 0.1701, 0.0283, 0.5935], ["O", 0.113, 0.1584, 0.8691], ["O", 0.2302, 0.8501, 0.6609], ["Ga", 0.3239, 0.546, 0.5565], ["O", 0.5792, 0.2022, 0.8811], ["O", 0.723, 0.0529, 0.8291], ["Ga", 0.5342, 0.2358, 0.5081], ["O", 0.9824, 0.9407, 0.6882], ["Ga", 0.9032, 0.8286, 0.5372], ["Ga", 0.6793, 0.1149, 0.6574], ["O", 0.5996, 0.0285, 0.6954], ["O", 0.2155, 0.6307, 0.5815], ["O", 0.4559, 0.6547, 0.849]]}, "definitions": "The barrier for holes is the channel's valence edge less the insulator's, and that for electrons is the insulator's conduction edge less the channel's. By our own rule, the glass's valence edge passes over one filled level for every 20 anions, which in oxides usually puts it 0.2 to 0.7 eV under the highest, and with nitrogen can put it further. Its conduction edge passes over up to as many empty levels that are spread over fewer than ten atoms.", "run_times": ["r²SCAN and HSE06 on the channel's crystal in our DFT code (8 atoms): 28 s on 16 vCPUs (AMD EPYC).", "melt, quench and vibrations of the glass with PET-MAD, 6 runs (112 atoms): 1,640 to 2,777 s each on 4 vCPUs (AMD EPYC).", "r²SCAN relaxation of the glass in our DFT code, 6 runs (112 atoms): 153 to 510 s each on 16 vCPUs (AMD EPYC, Intel Xeon).", "levels of the glass in our DFT code, once with HSE06 and twice with dielectric-dependent PBE0, 6 runs (112 atoms): 334 to 880 s each on 16 vCPUs (AMD EPYC, Intel Xeon).", "melt and quench of the insulator on the channel with PET-MAD, 10 runs (257 atoms): 969 to 1,777 s each on 16 vCPUs (AMD EPYC, Intel Xeon).", "r²SCAN relaxation of the stack in our DFT code, 10 runs (257 atoms): 211 to 493 s each on 16 vCPUs (AMD EPYC, Intel Xeon)."]}